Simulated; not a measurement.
{"formula": "PtTe", "space_group": "R-3m", "property": "surface energy and work function", "of": {"face": "(0 0 0 1)", "termination": "Te, with Pt at 1.24 Å beneath it as cut"}, "method": {"name": "r²SCAN+rVV10 on a slab", "program": "dft", "known_error": "In our r²SCAN tests, work functions were 0.2 eV too low on average and up to 0.7 (37 faces of 16 crystals), and five elements' mean surface energies within 21% of measurement; compounds' are untested."}, "notes": ["The surface stress is rough: in our test on one face of a metal, it went from 0.8 to 1.9 N/m with the mesh and the thickness.", "Layers, chains or molecules can stay where the learned potential left them, with forces under the limit, so the outer atoms' moves are unsure.", "The cut breaks no bond between nearest neighbours.", "The slab is bare and stoichiometric. A learned potential (PET-OMat) chose its cut and starting positions, from which r²SCAN+rVV10 relaxed it. A reconstruction may have been missed, and no other thickness was tried.", "The values leave out spin–orbit coupling."], "caution": "The crystal's structure or ground state is in some doubt; see the notes after the results.", "structure": {"cell": {"a": 3.964, "c": 20.212}, "sites": [["Pt", "6c", 0, 0, 0.1301], ["Te", "6c", 0, 0, 0.4024]], "relaxed_in": "r²SCAN+rVV10", "starting_structure": "a measured one from the Crystallography Open Database", "slab": {"atoms": 8, "thickness_A": 13.5, "surface_cell": {"a": 3.96, "b": 3.96, "gamma": 120.0}}}, "values": {"surface_energy_J_per_m2": 0.32, "cleavage_energy_meV_per_A2": 39.9, "work_function_eV": 4.77, "tensile_surface_stress_averaged_over_directions_N_per_m": 0.6, "outer_atoms_move_out_from_slab_middle_A": {"Te": 0.0}}, "ground_state": {"method": "r²SCAN+rVV10", "program": "dft", "energy_above_hull_meV_per_atom": 0, "magnetic_order": "none"}, "notes_on_the_results": {"notes": ["The remaining notes are on the crystal's structure and ground state.", "Learned potentials relaxed some other structures of this formula and put them higher, and DFT didn't calculate them, so one may still be lower."]}, "run_times": {"this_property": ["The learned potential PET-OMat, first guess at the structure, which DFT may not use (4 atoms): 10 s on 4 vCPUs (AMD EPYC).", "The learned potential PET-OMat, screening and relaxations of candidate slabs (at most 112 atoms, 13 faces): 93 s on 16 vCPUs (AMD EPYC).", "r²SCAN+rVV10 relaxation in a fixed cell (8 atoms, 100 k-points, cell with vacuum, 5 steps): 24 s on 16 vCPUs (AMD EPYC).", "r²SCAN+rVV10 single point, 2 runs: 10 s (8 atoms, 196 k-points, cell with vacuum) and 19 s (4 atoms, 1,960 k-points) on 4 vCPUs (AMD EPYC).", "Together these used 34 vCPU-minutes."]}}